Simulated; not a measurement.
{"material": "amorphous SiO₂/largely crystalline HfO₂ with an oxide layer of 50% In and 50% Th", "family": "dipole layers between amorphous silica and largely crystalline hafnia", "design": {"dopant": "Th", "codopant": "In", "share": 50}, "added_cations_1e14_per_cm2": {"In": 3.63, "Th": 3.63}, "method": "Learned potentials made this structure. NEP89 quenched the two films, and PET-MAD relaxed them, and then, with every mass set to 25 u, melted the middle of the stack at 5000 K, held it at 3200 K for 4.5 ps, cooled it to 1400 K in 9 ps and then to 100 K, and relaxed it. r²SCAN at 500 eV (PAW, Γ point, dipole correction) then relaxed it for up to 12 steps, towards 0.12 eV/Å. Atoms tagged 0 stayed where the potentials put them, and those tagged 2 moved as one body. The undoped stacks' and crystalline oxides' values were calculated beforehand in the DFT code, with the same PAW files. A threshold shift is the vacuum step of a blank, which is the same stack with a layer of HfO₂, less this stack's.", "check_against_measurements": "This method missed its check: for six elements, differences between mean shifts were 0.32 V off, where 0.25 was allowed and predicting no change gives 0.44. That supports a large change's direction, and not its size. The other quantities are unchecked. No measured shift was compared for In. No measured shift was compared for Th.", "limits": "There is no silicon channel, gate metal or fixed charge, and the layer was put at the interface by hand. The potentials have no explicit long-range electrostatics. PET-MAD's energies favour large dipoles more than r²SCAN's do, so it probably exaggerates differences between layers. The slab's free faces can set its gap. The melt's height is fixed by an assumed volume for each oxide, which the added thickness mostly repeats.", "note": "This is one small glass. Its step scatters from glass to glass by 0.6 to 1.2 V, depending on the layer, so only the mean of many is a prediction. A state's shares are as the DFT code divides it among the atoms, and another division would give other shares.", "zero_of_the_shifts": "The blank only adds HfO₂ to HfO₂, which should shift nothing, yet its vacuum step lies 0.26 ± 0.05 V from that of the stack with no layer, for an unknown cause. So the zero of these shifts is unsure by about that much, and those from the blank were mostly more negative than the measured ones. This layer's mean shift is negative from the blank and positive from the stack with no layer, so the calculation doesn't show which way it moves a threshold.", "threshold_shift_of_all_cells_V": {"mean": -0.2, "standard_error": 0.065, "cells": 126, "mean_from_the_stack_with_no_layer": 0.063}, "r2SCAN": {"vacuum_step_hafnia_less_silica_eV": -0.573, "slab_gap_eV": 2.577, "highest_filled_state_shares": {"O": 0.96, "Si": 0.0, "Hf": 0.04, "Th": 0.0, "In": 0.0}, "lowest_empty_state_shares": {"O": 0.51, "Si": 0.02, "Hf": 0.03, "Th": 0.02, "In": 0.41}, "threshold_shift_V": -0.223, "largest_force_left_eV_per_angstrom": 0.101, "dopants": {"In": {"effective_coordination_number": 4.34, "oxygen_bond_angstrom": 2.099, "share_of_its_oxygens_on_Si": 0.38, "share_of_its_oxygens_on_Hf": 0.62}, "Th": {"effective_coordination_number": 4.7, "oxygen_bond_angstrom": 2.293, "share_of_its_oxygens_on_Si": 0.45, "share_of_its_oxygens_on_Hf": 0.6}}, "Si_O_Si_bridges": 39, "oxygens_on_one_Si": 18, "O_O_bonds": 0}, "structure_from_the_learned_potentials": {"cell_angstrom": [10.5, 10.5, 29.0], "elements": "O Si O O Si O O O Si O O O Si Si O O Si O O Si Si Si O O O O O O O Si Si O O Si O Si Si O Si O O O O O O O Si O O Si O Si O Si O Si O O O Si O O O Si O O Si Si O O O O O O Hf O O Hf O Hf O Hf O O Hf O O O O O O Hf O O Hf Hf O O Hf O Hf O O O O O O Hf Hf Hf O Hf O Hf Hf O Hf O O O O Hf O O O Hf Hf O O Hf O O O Hf O O Hf O O O Hf O O O O O Th O O In O O In Th O O O O O In O In O Th Th O", "tags": "1110100111100111100000000110110111001101000010001111101001101001000010112221222212112121221121211111221121111122211211221122122112221211122212211111111111111111111111", "positions_angstrom": [[9.907, 6.605, 12.362], [8.924, 9.503, 12.27], [5.916, 6.076, 9.02], [5.727, 4.44, 7.17], [6.354, 0.89, 16.048], [9.86, 3.636, 5.77], [4.069, 10.345, 7.509], [7.333, 7.728, 10.122], [2.001, 1.178, 10.791], [6.724, 3.697, 9.374], [5.755, 7.214, 12.036], [3.89, 1.062, 5.166], [5.192, 7.603, 5.954], [5.905, 0.96, 10.94], [1.456, 4.355, 9.743], [3.2, 5.892, 9.008], [1.598, 5.873, 9.103], [2.062, 2.992, 5.519], [9.553, 6.292, 5.928], [6.739, 4.906, 8.328], [4.602, 10.347, 5.964], [10.162, 10.208, 6.396], [0.714, 2.523, 7.706], [4.682, 3.587, 5.082], [3.867, 2.398, 7.425], [8.362, 0.373, 12.831], [2.004, 7.512, 12.718], [0.279, 1.008, 5.599], [8.957, 2.334, 9.054], [8.431, 8.613, 9.283], [3.622, 2.554, 5.805], [1.09, 6.805, 10.339], [4.97, 1.57, 12.087], [5.921, 8.25, 10.79], [6.201, 0.14, 6.131], [4.479, 6.776, 8.798], [0.95, 6.524, 11.958], [0.536, 1.217, 10.118], [4.22, 1.172, 8.451], [3.045, 1.18, 9.577], [7.399, 4.626, 5.194], [4.439, 8.884, 5.256], [8.222, 4.952, 7.641], [5.248, 6.187, 5.16], [5.55, 1.181, 9.352], [1.017, 6.368, 7.636], [5.783, 4.693, 5.578], [9.318, 7.638, 8.264], [1.33, 4.94, 12.312], [2.198, 4.079, 11.189], [4.972, 1.63, 15.535], [0.614, 0.791, 16.07], [10.401, 9.304, 12.866], [8.778, 4.847, 6.095], [6.056, 9.835, 11.146], [7.301, 9.563, 6.634], [8.658, 9.953, 5.855], [3.745, 4.362, 11.446], [7.702, 1.385, 15.283], [10.303, 7.266, 7.02], [7.317, 1.848, 11.073], [10.142, 0.188, 7.95], [4.367, 7.405, 7.325], [7.963, 3.018, 10.12], [7.586, 9.566, 8.236], [0.325, 8.695, 6.366], [10.347, 1.604, 8.718], [0.586, 2.57, 6.091], [8.608, 4.194, 11.005], [6.732, 8.081, 6.231], [9.08, 9.37, 10.594], [4.613, 8.033, 9.842], [8.78, 9.451, 21.903], [5.281, 6.728, 22.103], [1.782, 8.202, 23.488], [3.41, 7.351, 16.519], [3.523, 1.806, 23.912], [0.028, 0.366, 22.382], [5.274, 4.198, 21.906], [0.028, 5.614, 22.389], [8.384, 4.769, 17.914], [5.283, 8.201, 23.493], [3.438, 5.415, 20.207], [3.623, 9.073, 14.228], [7.029, 0.364, 22.39], [10.384, 5.216, 20.235], [7.027, 1.804, 23.917], [7.112, 5.529, 20.322], [0.031, 9.497, 23.856], [1.779, 6.727, 22.1], [9.302, 3.91, 13.603], [8.51, 4.134, 19.844], [1.778, 1.478, 22.096], [5.994, 6.783, 14.863], [8.775, 2.95, 23.493], [1.718, 4.646, 19.459], [9.799, 0.715, 17.067], [2.452, 4.342, 17.52], [1.743, 9.42, 13.358], [0.91, 6.467, 18.281], [1.775, 2.95, 23.49], [7.034, 9.497, 23.866], [1.534, 2.72, 19.422], [7.996, 8.325, 13.021], [3.53, 7.058, 23.912], [0.964, 5.625, 15.291], [1.891, 1.326, 17.015], [5.332, 4.731, 19.695], [2.073, 0.869, 19.202], [6.528, 5.479, 16.425], [0.027, 1.803, 23.913], [3.529, 5.614, 22.387], [8.78, 6.728, 22.102], [8.559, 2.716, 16.901], [3.64, 2.704, 16.859], [8.778, 1.481, 22.1], [0.571, 3.71, 14.552], [7.29, 3.794, 15.842], [3.533, 9.5, 23.864], [0.032, 7.055, 23.917], [0.263, 1.697, 14.782], [8.903, 0.294, 19.097], [5.286, 9.448, 21.907], [5.279, 1.477, 22.103], [2.57, 3.251, 14.994], [8.782, 8.201, 23.49], [7.028, 5.613, 22.391], [9.319, 8.865, 18.752], [3.592, 5.498, 14.013], [3.528, 0.364, 22.386], [7.018, 4.246, 23.867], [1.785, 9.449, 21.903], [4.138, 0.758, 17.887], [5.275, 2.952, 23.492], [6.813, 1.27, 17.604], [0.2, 0.213, 20.09], [5.516, 1.416, 19.413], [8.769, 4.2, 21.909], [7.033, 7.054, 23.918], [1.775, 4.199, 21.906], [2.913, 5.546, 15.934], [0.021, 4.246, 23.863], [3.524, 4.249, 23.864], [9.027, 2.373, 18.904], [6.66, 3.078, 19.851], [6.589, 3.905, 13.098], [7.985, 5.662, 12.53], [10.202, 3.694, 16.364], [3.701, 0.723, 20.298], [9.978, 5.846, 16.865], [2.272, 0.01, 11.845], [1.99, 9.38, 18.465], [7.369, 8.365, 14.985], [0.591, 8.193, 19.694], [4.687, 4.346, 16.058], [8.311, 6.772, 16.001], [5.63, 5.837, 18.109], [6.127, 9.76, 15.919], [2.005, 2.544, 11.711], [8.004, 2.269, 13.358], [1.33, 9.927, 15.419], [4.351, 7.281, 13.513], [4.503, 3.12, 18.675], [3.473, 9.471, 16.5], [4.432, 3.366, 13.397], [7.14, 0.349, 20.106]]}, "structure_after_r2SCAN": {"cell_angstrom": [10.5, 10.5, 29.0], "elements": "O Si O O Si O O O Si O O O Si Si O O Si O O Si Si Si O O O O O O O Si Si O O Si O Si Si O Si O O O O O O O Si O O Si O Si O Si O Si O O O Si O O O Si O O Si Si O O O O O O Hf O O Hf O Hf O Hf O O Hf O O O O O O Hf O O Hf Hf O O Hf O Hf O O O O O O Hf Hf Hf O Hf O Hf Hf O Hf O O O O Hf O O O Hf Hf O O Hf O O O Hf O O Hf O O O Hf O O O O O Th O O In O O In Th O O O O O In O In O Th Th O", "tags": "1110100111100111100000000110110111001101000010001111101001101001000010112221222212112121221121211111221121111122211211221122122112221211122212211111111111111111111111", "positions_angstrom": [[10.06, 6.544, 12.472], [9.083, 9.503, 12.163], [5.918, 6.077, 9.014], [5.727, 4.44, 7.17], [6.651, 0.802, 15.858], [9.86, 3.636, 5.77], [4.069, 10.345, 7.509], [7.412, 7.696, 10.08], [2.003, 1.178, 10.767], [6.706, 3.686, 9.354], [5.859, 7.176, 11.951], [3.89, 1.062, 5.166], [5.192, 7.603, 5.954], [5.998, 0.92, 10.864], [1.469, 4.326, 9.682], [3.193, 5.911, 9.008], [1.593, 5.864, 9.092], [2.062, 2.992, 5.519], [9.553, 6.292, 5.928], [6.739, 4.906, 8.328], [4.602, 10.347, 5.964], [10.162, 10.208, 6.396], [0.714, 2.523, 7.706], [4.682, 3.587, 5.082], [3.867, 2.398, 7.425], [8.59, 0.419, 12.633], [2.151, 7.48, 12.666], [0.279, 1.008, 5.599], [8.941, 2.329, 8.963], [8.468, 8.623, 9.253], [3.622, 2.554, 5.805], [1.087, 6.776, 10.337], [5.048, 1.478, 12.015], [5.998, 8.227, 10.733], [6.201, 0.14, 6.131], [4.479, 6.776, 8.798], [1.065, 6.498, 11.965], [0.524, 1.243, 10.125], [4.22, 1.172, 8.451], [3.036, 1.236, 9.548], [7.399, 4.626, 5.194], [4.439, 8.884, 5.256], [8.222, 4.952, 7.641], [5.248, 6.187, 5.16], [5.577, 1.156, 9.3], [1.017, 6.368, 7.636], [5.783, 4.693, 5.578], [9.318, 7.638, 8.264], [1.524, 4.919, 12.244], [2.295, 4.032, 11.072], [5.296, 1.562, 15.332], [0.917, 0.721, 15.855], [10.531, 9.245, 12.806], [8.778, 4.847, 6.095], [6.193, 9.808, 11.06], [7.301, 9.563, 6.634], [8.658, 9.953, 5.855], [3.862, 4.215, 11.203], [8.018, 1.254, 15.105], [10.303, 7.266, 7.02], [7.376, 1.848, 10.993], [10.142, 0.188, 7.95], [4.367, 7.405, 7.325], [7.991, 3.04, 10.052], [7.586, 9.566, 8.236], [0.325, 8.695, 6.366], [10.347, 1.604, 8.718], [0.586, 2.57, 6.091], [8.675, 4.245, 10.856], [6.732, 8.081, 6.231], [9.213, 9.349, 10.5], [4.658, 8.047, 9.82], [9.159, 9.379, 21.621], [5.66, 6.656, 21.82], [2.16, 8.13, 23.206], [3.8, 7.274, 16.086], [3.902, 1.734, 23.63], [0.406, 0.294, 22.1], [5.653, 4.126, 21.624], [0.406, 5.542, 22.107], [8.742, 4.683, 17.639], [5.662, 8.129, 23.211], [3.809, 5.356, 19.937], [3.837, 9.17, 14.045], [7.408, 0.292, 22.107], [10.76, 5.196, 19.953], [7.406, 1.732, 23.635], [7.49, 5.481, 20.045], [0.41, 9.425, 23.573], [2.158, 6.655, 21.818], [9.547, 3.824, 13.392], [8.872, 4.085, 19.573], [2.156, 1.406, 21.814], [6.391, 6.674, 14.593], [9.154, 2.878, 23.211], [2.092, 4.572, 19.218], [10.101, 0.683, 16.829], [2.788, 4.28, 17.304], [1.883, 9.376, 13.266], [1.261, 6.42, 17.959], [2.154, 2.878, 23.208], [7.413, 9.425, 23.584], [1.898, 2.65, 19.173], [8.111, 8.354, 12.868], [3.909, 6.986, 23.63], [1.252, 5.511, 15.023], [2.22, 1.225, 16.777], [5.702, 4.683, 19.43], [2.408, 0.792, 18.987], [6.857, 5.372, 16.162], [0.406, 1.731, 23.631], [3.908, 5.543, 22.105], [9.159, 6.656, 21.819], [8.896, 2.621, 16.678], [3.97, 2.642, 16.639], [9.156, 1.409, 21.818], [0.845, 3.596, 14.217], [7.614, 3.675, 15.604], [3.912, 9.428, 23.582], [0.411, 6.983, 23.634], [0.676, 1.56, 14.498], [9.228, 0.245, 18.871], [5.665, 9.376, 21.625], [5.658, 1.405, 21.821], [2.874, 3.213, 14.803], [9.161, 8.129, 23.208], [7.407, 5.541, 22.108], [9.64, 8.83, 18.444], [3.861, 5.474, 13.764], [3.907, 0.292, 22.104], [7.397, 4.174, 23.585], [2.164, 9.377, 21.621], [4.452, 0.711, 17.661], [5.654, 2.88, 23.21], [7.128, 1.189, 17.406], [0.538, 0.138, 19.83], [5.863, 1.372, 19.18], [9.148, 4.128, 21.627], [7.411, 6.982, 23.636], [2.154, 4.127, 21.624], [3.181, 5.448, 15.68], [0.399, 4.174, 23.581], [3.903, 4.177, 23.582], [9.384, 2.305, 18.682], [7.03, 3.038, 19.573], [6.778, 3.904, 12.965], [8.07, 5.711, 12.423], [10.525, 3.552, 16.064], [4.056, 0.658, 20.045], [10.318, 5.728, 16.578], [2.327, -0.027, 11.739], [2.358, 9.283, 18.264], [7.708, 8.314, 14.878], [0.869, 8.093, 19.411], [4.996, 4.284, 15.799], [8.638, 6.687, 15.789], [5.989, 5.778, 17.842], [6.391, 9.672, 15.76], [2.012, 2.539, 11.702], [8.175, 2.281, 13.242], [1.533, 9.768, 15.328], [4.597, 7.33, 13.55], [4.862, 3.07, 18.43], [3.74, 9.428, 16.331], [4.622, 3.356, 13.203], [7.478, 0.295, 19.873]]}, "run_times": ["melt and quench of 2 cells with the learned potential PET-MAD, 64 runs (166 atoms): 2,127 to 7,478 s each on 4 vCPUs (AMD EPYC, Intel Xeon).", "r²SCAN relaxation, 128 runs (166 atoms): 109 to 1,569 s each on 16 vCPUs (AMD EPYC, Intel Xeon).", "HSE06 single point, 4 runs (166 atoms): 486 to 1,029 s each on 16 vCPUs (AMD EPYC, Intel Xeon)."]}